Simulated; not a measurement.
{"material": "amorphous In₆₈Sn₃₂ oxide", "nominal_atomic_percent": {"In": 25.56, "O": 62.41, "Sn": 12.03}, "how_its_cells_were_made": "The learned potential PET-MAD-S 1.6 cooled 6 melts of about 100 atoms (starting temperature 3600 to 4000 K) at 79 to 260 K/ps, with its pressure corrected to DFT's, to 45% of their starting temperature, and then to 300 K in a few ps. VASP, in r²SCAN+rVV10 without spin, then relaxed each glass's atoms and volume at 0 K. Springs kept the hot anions from pairing. So fast a quench leaves more disorder than a real glass has, and the composition may really crystallise or unmix.", "cells": 6, "density": {"method": "The volume that VASP's r²SCAN+rVV10 gave after the learned potential's quench.", "known_error": "It was 4% from the measured density (root mean square) in 45 oxide glasses and dense films.", "g_per_cm3": 6.75}, "thermal_conductivity": {"method": "Calculated by the harmonic theory of Allen and Feldman, in r²SCAN+rVV10 without spin, by our plane-wave PAW DFT code. That relaxed each cell's atoms again at its volume, to 0.003 eV/Å, and found its force constants by perturbation theory, at 500 eV and Γ. They were interpolated to 4×4×4 wavevectors, with the long-ranged forces of the Born charges. A mode's diffusivity sums its couplings to the others by the heat flux, and we gave that sum's delta function a Gaussian's standard deviation of 0.98 to 1.1 meV, which is four spacings of the lower half of the modes. The modes have Bose–Einstein statistics, and the structure is frozen at every temperature. Anharmonicity, the long free paths of sound waves, any electrons' heat and a film's interfaces are left out.", "known_error": "It usually reads low, and it failed its check on films. For about 55 bulk oxide glasses at room temperature, it gave a median 0.8 of the measured value, and 0.65 to 1.1 for eight in ten. About a quarter of those were measured as diffusivities, which we multiplied by our own heat capacities. For 19 oxide and nitride films the median was 0.8 too, but that range was 0.5 to 1.6, and it predicted the changes between one laboratory's films no better than assuming none. In–Zn and In–Ga–Zn oxides read 0.45 to 0.75, and no oxide of Hf or Zr could be checked. Other temperatures are nearly unchecked, and the cold values can be much lower still, as Si₃N₄'s was at 100 K.", "numerical_tests": "In tests on three to fourteen oxide cells each, other k-points, a higher cutoff or HSE06 moved the value at 300 K by under 2%. Twice the atoms moved Al₂O₃'s by 2%, and SiO₂'s by −1 ± 8%. VASP's force constants, with our own sum, agreed within 3% in two cells.", "cautions": ["Some of these results are doubtful; see the notes after them."], "at_300_k_w_per_m_k": 0.781, "its_standard_error_over_the_cells": 0.01, "by_cell_at_300_k_w_per_m_k": {"1": 0.769, "2": 0.768, "3": 0.779, "4": 0.831, "5": 0.748, "6": 0.79}, "thermal_diffusivity_at_300_k_mm2_per_s": 0.318, "by_temperature_w_per_m_k": {"100 K": 0.435, "150 K": 0.573, "200 K": 0.669, "250 K": 0.735, "300 K": 0.781, "400 K": 0.836, "500 K": 0.866, "600 K": 0.883}, "notes_on_the_results": {"cautions": ["In cell 2, the Bragg reflections are near or over our limit for a glass, so there may be some crystalline order."]}}, "minimum_thermal_conductivity": {"method": "Cahill and Pohl's formula, for comparison, with the speeds of sound from Voigt's averages of VASP's r²SCAN+rVV10 elastic constants. For those a learned potential proposed how the ions follow a strain.", "known_error": "For about 75 oxides and nitrides, the value at 300 K was a median 1.0 times the measured one, and 0.7 to 1.6 for eight in ten. Such cells' Young's moduli average about a fifth under the measured ones, so the speeds are probably a tenth low.", "longitudinal_and_transverse_speeds_km_per_s": [4.94, 2.48], "at_300_k_w_per_m_k": 0.89, "at_high_temperature_w_per_m_k": 0.99}, "thermodynamics": {"method": "Our harmonic sums over the same r²SCAN+rVV10 modes of our DFT code, at constant volume.", "known_error": "They weren't checked against measurements. They leave out anharmonicity, expansion, the glass transition and the configurational entropy.", "heat_capacity_j_per_g_k": {"100 K": 0.162, "150 K": 0.236, "200 K": 0.292, "250 K": 0.334, "300 K": 0.364, "400 K": 0.401, "500 K": 0.421, "600 K": 0.434}, "vibrational_entropy_at_300_k_j_per_k_and_mole_of_atoms": 21.7, "zero_point_energy_mev_per_atom": 62.9}, "vibrations": {"method": "Our sums over the same harmonic r²SCAN+rVV10 modes and Allen–Feldman diffusivities of our DFT code, with the cells pooled. A participation ratio is 1 where all atoms share a mode's energy equally.", "known_error": "They weren't checked against measurements. In four cells of various glasses, VASP's wavenumbers agreed within about 5 cm⁻¹ (root mean square). So small a cell describes the lowest band poorly, and overstates a localised mode's participation ratio.", "columns": ["per cent of the modes", "their mean diffusivity in mm²/s", "per cent of the conductivity at 300 K", "their mean participation ratio at Γ", "per cent of the infrared intensity at Γ, by the Born charges of every cell"], "by_wavenumber_per_cm": {"0 to 50": [2.0, 0.78, 6.2, 0.17, 0.2], "50 to 100": [9.0, 0.472, 17.0, 0.26, 1.4], "100 to 150": [11.7, 0.419, 19.1, 0.32, 2.3], "150 to 200": [10.0, 0.376, 14.2, 0.36, 4.9], "200 to 250": [8.9, 0.282, 9.2, 0.37, 6.1], "250 to 300": [7.3, 0.213, 5.4, 0.34, 8.6], "300 to 350": [6.4, 0.215, 4.5, 0.28, 9.6], "350 to 400": [6.1, 0.228, 4.3, 0.26, 12.6], "400 to 450": [6.5, 0.263, 5.0, 0.26, 16.2], "450 to 500": [6.5, 0.279, 4.8, 0.28, 13.2], "500 to 550": [6.7, 0.257, 4.2, 0.27, 8.6], "550 to 600": [6.0, 0.223, 3.0, 0.24, 5.6], "600 to 650": [5.2, 0.181, 1.9, 0.19, 5.1], "650 to 700": [4.3, 0.124, 1.0, 0.12, 3.2], "700 to 750": [2.6, 0.055, 0.2, 0.05, 1.8], "750 to 800": [0.6, 0.027, 0.0, 0.03, 0.5], "800 to 850": [0.2, 0.014, 0.0, 0.02, 0.2]}}, "dielectric_response": {"method": "Perturbation theory in r²SCAN+rVV10 by our DFT code, on a shifted 2×2×2 mesh, with the ions' part from the harmonic modes at Γ. One soft mode can dominate that part in a cell, so these are medians over every cell.", "known_error": "These weren't themselves checked against measurements. In 356 oxide cells both constants were a median 2% above those of a method in VASP, whose static constant erred by about 25% against measured oxides. That one was 1.6 to 1.8 times too high for five of nine films with much La or Zr, and only 0.4 to 0.6 of the four highest measured constants, those of Nb₂O₅, SrTa₂O₆, LaLuO₃ and a bismuth borate.", "electronic_dielectric_constant": 4.44, "static_dielectric_constant": 15.7, "mean_born_charges_e": {"In": 3.3, "O": -2.13, "Sn": 4.01}}, "notes_on_the_results": {"remarks": ["3 of the 6 melts showed Bragg peaks at first, and ended amorphous only when cooled again, faster."]}, "run_times": ["r²SCAN+rVV10 relaxation, perturbation theory with a field and Allen–Feldman sums in our DFT code, 6 runs (96 to 101 atoms): 600 to 743 s each on 16 vCPUs (AMD EPYC)."]}